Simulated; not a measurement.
{"formula": "RbUCl4", "space_group": "C2/c", "property": "magnetic ground state among collinear orders", "method": {"name": "r²SCAN+U (U = 1 eV on uranium)", "program": "dft", "known_error": "On oxides and halides of Ce and uranium we have tested it on only two measured magnets, which are too few to give its error."}, "notes": ["The moments are spins alone, and a site's is that within a sphere whose radius is about 0.4 of its atom's shortest bond.", "The values with spin–orbit coupling rest on a further run, with no atom moved and the spins started along c. All the others leave it out. A small change in an actinide's spin doesn't show that the coupling matters little.", "The moments on uranium are the spins alone, without the orbital moment, which opposes the spin and is usually as large or larger. The real moments on uranium, and their order, may be quite different, or they may vanish.", "The ground state's two gaps alone don't show whether spin–orbit coupling has inverted the bands.", "In our tests on UO₂, CeO₂ and CeF₃, the gap in r²SCAN+U was about 1 to 3 eV too narrow (against the measured gaps in Chen and Kaltsoyannis, J. Phys. Chem. C 126, 11426, 2022; Lukens et al., Chemical Science, 2023; and Itoh et al., Journal of Luminescence, 2009)."], "caution": "Some of these results are doubtful; see the notes after them.", "structure": {"cell": {"a": 8.258, "b": 14.047, "c": 6.854, "beta": 103.13}, "sites": [["Rb", "4e", 0, 0.1444, 0.25], ["U", "4e", 0, 0.4985, 0.25], ["Cl", "8f", 0.0869, 0.3436, 0.5264], ["Cl", "8f", 0.2251, 0.0506, 0.9283]], "relaxed_in": "r²SCAN+U (U = 1 eV on uranium)", "starting_structure": "a calculated one from the Alexandria database"}, "values": {"magnetic_order": "ferromagnetic", "kind_of_order_is_decided_in_this_method": false, "net_moment_μB_per_formula_unit": 3.0, "magnetisation_T": 0.18, "site_moments_μB": {"U": 2.62}, "with_spin_orbit": {"sizes_of_spin_moments_μB": {"U": 2.51}, "net_spin_moment_μB_per_formula_unit": 2.91}, "without_it_on_the_same_k_points": {"sizes_of_spin_moments_μB": {"U": 2.62}, "net_spin_moment_μB_per_formula_unit": 3.0}}, "ground_state": {"method": "r²SCAN+U", "program": "dft", "energy_above_hull_meV_per_atom": 86}, "notes_on_the_results": {"notes": ["By their coarse meshes of k-points, the list's energies can be several meV off.", "The magnetic order is undecided, since the lowest states are too close to rank with confidence. One of them has opposed spins and no net moment, and the values are for another.", "This is the lowest state found from ten collinear starts. The list's distances and energies, per U, are from rougher runs with fewer k-points, on the structure relaxed from parallel spins. With the full k-points, and relaxed only where that promised a gain, the best other state lies within 0.1 meV per U of it. The list leaves out further states, from +96 up.", "The electrons with a U may settle in several states, and this is the lowest that a search found in this cell."]}}